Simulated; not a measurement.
{"formula": "ScRu2Ga", "space_group": "Fm-3m", "property": "plasma frequency and Fermi velocity", "method": {"name": "r²SCAN", "program": "The DFT code and BoltzTraP2 26.3.1", "known_error": "In our tests on 28 metals, its plasma frequencies missed the measured ones by 13% in the median and were mostly too high, most of all in the magnets Fe and FeSn, at 1.7 and 2.6 times the measured."}, "notes": ["BoltzTraP2 interpolated the bands from 120 irreducible k-points. The sums over the Fermi surface are at 300 K, without spin–orbit coupling. The plasma frequency is Drude's, unscreened. All electrons are taken to have one mean free path λ, which isn't calculated. Correlations that make electrons heavier are left out."], "structure": {"cell": {"a": 6.186}, "sites": [["Sc", "4a", 0, 0, 0], ["Ru", "8c", 0.25, 0.25, 0.25], ["Ga", "4b", 0.5, 0.5, 0.5]], "relaxed_in": "r²SCAN", "starting_structure": "a calculated one from the Open Quantum Materials Database"}, "values": {"plasma_frequency_eV": 5.48, "rms_fermi_velocity_1e5_m_per_s": 3.85, "resistivity_times_mean_free_path_1e-16_ohm_m2": 6.7}, "ground_state": {"method": "r²SCAN", "program": "dft", "energy_above_hull_meV_per_atom": 55, "magnetic_order": "none"}, "notes_on_the_results": {"notes": ["On their own k-mesh, these sums have 1.14 states per eV and atom at the Fermi level.", "The remaining notes are on the crystal's structure and ground state.", "The crystal lies 55 meV per atom above another structure of this formula, one from OQMD in space group P4/mmm."]}, "run_times": {"this_property": ["r²SCAN single point with band energies, 3 runs (4 atoms, 9×9×9 k-mesh): from 5 s (bands at 56 k-points) to 14 s (bands at 320 k-points) on 4 vCPUs (Intel Xeon), summing to 26 s.", "BoltzTraP2, band interpolation and Boltzmann transport, 2 runs (4 atoms, 6 bands): 9 s (56 irreducible k-points) and 10 s (120 irreducible k-points) on 4 vCPUs (Intel Xeon).", "Together these used 3.0 vCPU-minutes."]}}